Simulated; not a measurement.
{"formula": "RbPd2F5", "space_group": "Imma", "property": "orbital make-up of the electronic states", "method": {"name": "r²SCAN, with Löwdin's projections of the states", "program": "our DFT code", "known_error": "In our tests on 61 crystals, our DFT code and VASP agreed within 0.05 eV on a centre and 1 point on a share nine times in ten, but another choice of orbitals often changes a share by 10 to 60% of itself, and typically moves a centre by 0.1 eV, or by 0.3 for an early metal's d and 0.7 for a metal's p."}, "notes": ["Our DFT code projects the states on free atoms' orbitals, made orthogonal by Löwdin's method, and our own script averages over energy, so counts and shares are approximate.", "A shell's centre is the mean energy of the middle 80% of its filled states, over all its element's atoms, and its marks are the means around their 10% and 90% points. Its count includes its share of the bonds, so a formally empty shell has one too.", "What a shell has below the lowest energy that is counted, as in the 2s bands of N, O and F, is left out, so its count can be short.", "Energies are from the valence-band top, and states are counted down to −12 eV, or −17 for Rb 4p. A shell may have gaps between its marks, so its centre is a mean and needn't be a level. Weight in a distant band can pull a mark far out, and the centre too.", "The shares of the highest filled and the lowest empty state are means over any states that are degenerate with them. Those within 0.3 eV can differ, since a flatter band nearby can outweigh that state.", "The rest of the states lies in shells that aren't named, such as most elements' outer s, or in no orbital, as between the atoms. Most metals' empty p shells aren't projected on, so their neighbours' counts and shares take in part of that weight.", "These states are calculated without spin–orbit coupling, which would split Rb 4p.", "The remaining notes are on the crystal's structure and ground state.", "r²SCAN can choose the wrong magnetic order, or give one to a crystal that really has none."], "caution": "The crystal's structure or ground state is in some doubt; see the notes after the results.", "structure": {"cell": {"a": 6.306, "b": 7.747, "c": 10.636}, "sites": [["Rb", "4e", 0, 0.25, 0.6007], ["Pd", "4a", 0, 0, 0], ["Pd", "4c", 0.25, 0.25, 0.25], ["F", "4e", 0, 0.25, 0.9098], ["F", "16j", 0.2341, 0.0705, 0.381]], "relaxed_in": "r²SCAN", "starting_structure": "a calculated one from the Materials Project"}, "values": {"filled_shells": {"Rb 4p": {"electrons_per_atom": 6.0, "centre_eV": -9.84, "lower_mark_eV": -9.9, "upper_mark_eV": -9.6}, "Pd 4d": {"electrons_per_atom": 8.4, "centre_eV": -2.49, "lower_mark_eV": -6.2, "upper_mark_eV": -1.0}, "F 2p": {"electrons_per_atom": 5.6, "centre_eV": -4.99, "lower_mark_eV": -6.7, "upper_mark_eV": -2.6}}, "shares_within_0.3_eV_of_the_valence_band_top_percent": {"Pd 4d": 83, "F 2p": 11, "the rest": 6}, "shares_within_0.3_eV_of_the_conduction_band_bottom_percent": {"Pd 4d": 71, "F 2p": 23, "the rest": 6}, "shares_of_the_highest_filled_state_percent": {"Pd 4d": 82, "F 2p": 13, "the rest": 5}, "shares_of_the_lowest_empty_state_percent": {"Pd 4d": 73, "F 2p": 21, "the rest": 6}}, "ground_state": {"method": "r²SCAN", "program": "our DFT code", "energy_above_hull_meV_per_atom": 4, "magnetic_order": "antiferromagnetic"}, "notes_on_the_results": {"notes": ["The highest energy at which Rb 4p holds most of the states is −9.74 eV, and the next band begins 2.15 eV above that.", "The remaining notes are on the crystal's structure and ground state.", "Without a U, the gap in r²SCAN of a compound with moments on an open d shell can be several times too narrow."]}, "run_times": {"this_property": ["Our DFT code, r²SCAN single point with density of states (16 atoms, 6×6×6 k-mesh, 12×12×12 k-mesh for the density of states, spin-polarised): 2.0 min on 16 vCPUs (AMD EPYC)."]}}